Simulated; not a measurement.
{"formula": "Zr2InSb3", "space_group": "P-4m2", "property": "band gap", "method": {"name": "HSE06, without phonons or spin–orbit coupling, but for the values that name the coupling", "program": "dft", "known_error": "In our tests HSE06 closed several narrow gaps, of up to 0.3 eV, and an optical one of 0.75 eV. A zero can also be false where the real crystal has a lower symmetry."}, "values": {"band_gap_eV": 0.0, "band_gap_with_spin_orbit_eV": 0.0}, "structure": {"cell": {"a": 4.042, "c": 8.817}, "sites": [["Zr", "2g", 0, 0.5, 0.2691], ["In", "1a", 0, 0, 0], ["Sb", "1b", 0.5, 0.5, 0], ["Sb", "2g", 0, 0.5, 0.6188]], "relaxed_in": "r²SCAN", "starting_structure": "a calculated one from the Alexandria database"}, "ground_state": {"method": "r²SCAN", "program": "dft", "energy_above_hull_meV_per_atom": 43, "band_gap_eV": 0.0, "band_gap_with_spin_orbit_eV": 0.0, "magnetic_order": "none"}, "notes_on_the_results": {"notes": ["When HSE06 is made self-consistent with spin–orbit coupling, there is still no gap."]}, "run_times": {"this_property": ["HSE06 single point with band energies (6 atoms, 147 k-points, bands at 6 k-points): 20 s on 16 vCPUs (AMD EPYC).", "r²SCAN+SOC single point with band energies (6 atoms, 192 k-points, with a search for the band edges over many further k-points): 17 s on 16 vCPUs (AMD EPYC).", "HSE06+SOC single point with band energies (6 atoms, 147 k-points, bands at 4 k-points): 3.2 min on 16 vCPUs (AMD EPYC).", "Together these used 61 vCPU-minutes."]}}